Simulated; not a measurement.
{"formula": "Mg2FeTeO6", "space_group": "P1", "property": "magnetic ordering temperature, exchange couplings and magnons", "method": {"name": "r²SCAN+U (U = 2.5 eV on Fe) fit to collinear orders' energies, with a classical Monte Carlo", "program": "The DFT code and UppASD 6.0.2", "known_error": "On oxides and fluorides with a U it was mostly too low, and came within a quarter of the measured ordering temperature for 7 of 9 in our first test but only 1 of 11 in a second, where it gave 0.1 to 2 times the measured one, and it was far too high for a ferromagnetic iodide."}, "notes": ["These values belong to the calculated collinear order, which may well not be the real one, and another order would have others.", "The couplings are from the energies of collinear orders, with the relaxed crystal held. 38 runs were made, in cells of up to 40 atoms. The k-meshes have 24 to 60 points.", "The model leaves out anisotropy, which can hold a collinear order against a small gain.", "The Curie–Weiss temperature is much rougher than an ordering temperature, and can have the wrong sign where couplings compete.", "A coupling's neighbours are the number of such pairs that an atom of its first site has, on average.", "With the same couplings, quantum spins S would have mean-field and Curie–Weiss temperatures (S + 1)/S times as large as these classical ones.", "With a U the couplings and magnons may still be too strong. Classical spins order too low, which can hide that in the temperature.", "The values leave out spin–orbit coupling.", "The remaining notes are on the crystal's structure and ground state.", "In our tests on oxides, the gap in r²SCAN with a U missed measured ones by 0.5 eV on average, and was about as often too wide as too narrow.", "r²SCAN+U can choose the wrong magnetic order, or give one to a crystal that really has none."], "caution": "Some of these results are doubtful; see the notes after them.", "structure": {"cell": {"a": 5.156, "b": 5.18, "c": 5.507, "alpha": 117.1, "beta": 91.07, "gamma": 119.43}, "sites": [["Mg", "1a", 0, 0, 0], ["Mg", "1a", 0.4911, 0.9807, 0.4755], ["Fe", "1a", 0.2818, 0.5599, 0.8455], ["Te", "1a", 0.7951, 0.5859, 0.3857], ["O", "1a", 0.0569, 0.4746, 0.1795], ["O", "1a", 0.1736, 0.0466, 0.6515], ["O", "1a", 0.4223, 0.1193, 0.1815], ["O", "1a", 0.5995, 0.7678, 0.6544], ["O", "1a", 0.6901, 0.7505, 0.1725], ["O", "1a", 0.8855, 0.472, 0.6578]], "relaxed_in": "r²SCAN+U (U = 2.5 eV on Fe)", "starting_structure": "a calculated one from the Alexandria database"}, "values": {"neel_temperature_K": 4.9, "mean_field_temperature_K": 8.1, "curie_weiss_temperature_K": -1.5, "model_keeps_the_order": false, "magnon_bandwidth_meV": null, "mean_spins_with_what_they_induce_μB": {"Fe": 4.0}, "chief_couplings": [{"pair": "Fe–Fe", "distance_Å": 5.16, "neighbours": 2, "spins": "parallel", "J_meV": 0.26}, {"pair": "Fe–Fe", "distance_Å": 5.18, "neighbours": 2, "spins": "opposed", "J_meV": -0.19}, {"pair": "Fe–Fe", "distance_Å": 5.21, "neighbours": 2, "spins": "opposed", "J_meV": 0.26}, {"pair": "Fe–Fe", "distance_Å": 5.51, "neighbours": 2, "spins": "opposed", "J_meV": -0.46}, {"pair": "Fe–Fe", "distance_Å": 5.51, "neighbours": 2, "spins": "parallel", "J_meV": 0.05}, {"pair": "Fe–Fe", "distance_Å": 5.58, "neighbours": 2, "spins": "opposed", "J_meV": -0.2}, {"pair": "Fe–Fe", "distance_Å": 7.47, "neighbours": 2, "spins": "parallel", "J_meV": 0.06}, {"pair": "Fe–Fe", "distance_Å": 7.61, "neighbours": 2, "spins": "parallel", "J_meV": 0.01}, {"pair": "Fe–Fe", "distance_Å": 7.66, "neighbours": 2, "spins": "parallel", "J_meV": 0.04}, {"pair": "Fe–Fe", "distance_Å": 8.93, "neighbours": 2, "spins": "opposed", "J_meV": -0.01}, {"pair": "Fe–Fe", "distance_Å": 8.98, "neighbours": 2, "spins": "opposed", "J_meV": -0.01}, {"pair": "Fe–Fe", "distance_Å": 9.02, "neighbours": 2, "spins": "parallel", "J_meV": -0.01}]}, "ground_state": {"method": "r²SCAN+U", "program": "dft", "energy_above_hull_meV_per_atom": 61, "magnetic_order": "antiferromagnetic"}, "notes_on_the_results": {"notes": ["They are fitted to E = −Σ J e·e over pairs of unit vectors, so a positive J favours parallel spins. There are 16 couplings, out to 9.2 Å, which take in those of longer bonds. Of the couplings, 4 are too small to tell from none, and taken as none. The fit misses the energies by 0.00 meV per spin, where those energies span 1.9 meV per spin.", "All of one atom's couplings add up to: Fe +2.06 meV. In such a sum each counts as positive where it favours this order. In the model, parallel spins lie 1.2 meV per spin above this order, with the structure held.", "Cooled in UppASD, the model ends in a spiral or canted state, 0.01 meV per spin below this order. That gain is 1.0% of the cooled state's energy. In that state the Fe–Fe pairs at 5.18 Å that are opposed in this order have a mean cosine of −0.72, and the Fe–Fe pairs at 5.21 Å that are opposed in this order have a mean cosine of −0.32.", "In a classical Monte Carlo (UppASD) the cooled state orders at 4.9 K, against 8.1 K in mean field. That state isn't the collinear order that was calculated, but is nearly level with it and has no net moment either, so its temperatures are taken for the crystal's."]}, "run_times": {"this_property": ["r²SCAN+U single point, 38 runs (spin-polarised): from 12 s (20 atoms, 48 k-points) to 48 s (40 atoms, 24 k-points) on 16 vCPUs (AMD EPYC), summing to 19 min.", "UppASD, classical Heisenberg Monte Carlo temperature scan with the model's ground state (2 spins and 24 couplings per cell, supercells of some thousands of spins): 32 s on 16 vCPUs (Intel Xeon).", "Together these used 5.1 vCPU-hours."]}}